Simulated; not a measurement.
{"formula": "Ca2AgAu2", "space_group": "Immm", "property": "relaxed structure and formation energy", "method": {"name": "r²SCAN", "program": "dft", "known_error": "On alloys and other crystals with few anions or none in our tests, it missed measured formation enthalpies by 0.05 eV per atom and volumes by 1.5% on average. Its competing phases and elements may have used one too. Put on one zero, their energies agreed within 0.13 meV per atom in nine of ten, but about one magnetic run in fifty ended in another state."}, "notes": ["A learned potential took the relaxation's first steps, and DFT finished it. No distortion of lower symmetry was looked for, except any that an order of spins or orbitals brings, so the crystal may be unstable against one.", "The values with spin–orbit coupling rest on a further run, with no atom moved. All the others leave it out.", "The hull is built from a list of measured and predicted phases of these elements, in the same method. Most of those were relaxed by a learned potential and then loosely by DFT, which in a few left the potential's cell as it was.", "In our tests the cohesive energies of 22 transition metals missed by 0.4 eV per atom on average, and a compound carries its elements' errors in proportion.", "The states at the Fermi level are averaged over about 0.1 eV.", "The formation energy is relative to fcc Ca, fcc Ag and fcc Au.", "Our list of phases has no other structure of this formula, so none was compared."], "values": {"formation_energy_eV_per_atom": -0.667, "energy_above_hull_meV_per_atom": 22, "cohesive_energy_eV_per_atom": 3.44, "band_gap_eV": 0.0, "states_at_fermi_level_per_eV_per_atom": 0.41, "unenhanced_sommerfeld_coefficient_mJ_per_K2_per_mol_of_atoms": 0.97, "density_g_per_cm3": 8.23, "volume_Å3_per_atom": 23.47, "magnetic_order": "none", "formation_energy_with_spin_orbit_eV_per_atom": -0.671, "band_gap_with_spin_orbit_eV": 0.0, "states_at_fermi_level_with_spin_orbit_per_eV_per_atom": 0.42, "dimensions_of_bonding": 3, "is_polar": false, "nearest_neighbours_Å": {"Au–Au": 2.8, "Ag–Au": 2.85, "Ca–Au": 3.07}, "neighbours": {"Ca": "6 Au (2 at 3.07 and 4 at 3.11 Å), 4 Ag (2 at 3.22 and 2 at 3.74 Å) and 1 Ca at 3.55 Å", "Ag": "4 Au at 2.85 Å and 8 Ca (4 at 3.22 and 4 at 3.74 Å)", "Au": "1 Au at 2.80 Å, 2 Ag at 2.85 Å and 6 Ca (2 at 3.07 and 4 at 3.11 Å)"}, "lowest_mixture_of_other_formulas": [{"formula": "CaAgAu", "space_group": "Pnma", "share_of_atoms": 0.6, "formation_energy_eV_per_atom": -0.579, "structure_is_by_analogy": true}, {"formula": "CaAu", "space_group": "P2_1/m", "share_of_atoms": 0.4, "formation_energy_eV_per_atom": -0.853, "structure_is_by_analogy": true}], "energy_above_that_mixture_meV_per_atom": 22}, "structure": {"cell": {"a": 4.258, "b": 6.577, "c": 8.382}, "sites": [["Ca", "4i", 0, 0, 0.2883], ["Ag", "2b", 0, 0.5, 0.5], ["Au", "4g", 0, 0.2871, 0]], "relaxed_in": "r²SCAN", "before_relaxation": {"source": "a calculated one from the Open Quantum Materials Database", "space_group": "Immm", "cell": {"a": 4.321, "b": 6.594, "c": 8.447}, "sites": [["Ca", "4i", 0, 0, 0.2888], ["Ag", "2b", 0, 0.5, 0.5], ["Au", "4g", 0, 0.2861, 0]]}}, "notes_on_the_results": {"notes": ["The relaxed crystal is itself among the listed phases, one from OQMD.", "No lower state came from starting with parallel spins."]}, "run_times": {"relaxation_and_ground_state": ["The learned potential PET-MAD, first guess at the structure, which DFT may not use (5 atoms): 12 s on 4 vCPUs (AMD EPYC).", "r²SCAN single point, 5 runs (5 atoms): from 9 s (288 k-points, light settings) to 18 s (768 k-points) on 4 vCPUs (AMD EPYC), summing to 64 s.", "r²SCAN relaxation (5 atoms, 288 k-points, 6 steps): 26 s on 4 vCPUs (AMD EPYC).", "r²SCAN relaxation (5 atoms, 768 k-points, 4 steps): 12 s on 16 vCPUs (AMD EPYC).", "r²SCAN single point with band energies (5 atoms, 360 k-points, bands at 300 k-points): 45 s on 4 vCPUs (AMD EPYC).", "r²SCAN single point with density of states (5 atoms, 256 k-points, 2,048-point k-mesh for the density of states): 16 s on 4 vCPUs (AMD EPYC).", "r²SCAN+SOC single point with density of states (5 atoms, 256 k-points, 2,048-point k-mesh for the density of states): 35 s on 16 vCPUs (AMD EPYC).", "Together these used 23 vCPU-minutes."]}}